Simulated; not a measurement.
{"formula": "K2Ca(CO3)2", "space_group": "R-3m", "property": "relaxed structure and ground state", "method": {"name": "BEEF-vdW", "program": "VASP 6.6.1", "in_general": "The crystal is relaxed with density functional theory in VASP, a plane-wave PAW code, using BEEF-vdW, a nonlocal van der Waals functional that was trained on molecules, solids and surfaces, with spin. DFT starts from a learned potential's guess (PET-MAD or PET-OMat) where that lies near the starting structure, and from the starting structure too where the guess goes far. A few collinear magnetic orders are tried wherever a moment survives, and the relaxation keeps the starting symmetry unless such an order lowers it. All this is at 0 K, for perfectly ordered crystals, without zero-point energy, spin–orbit coupling or a Hubbard U. VASP gives the energies, forces and stresses, and our own optimiser moves the atoms and the cell, with the stress corrected for the finite cutoff."}, "structure": {"cell": {"a": 5.473, "c": 18.662}, "sites": [["K", "6c", 0, 0, 0.2105], ["Ca", "3a", 0, 0, 0], ["C", "6c", 0, 0, 0.4102], ["O", "18h", 0.1369, 0.8631, 0.5892]], "relaxed_in": "BEEF-vdW", "starting_structure": "a measured one from the Crystallography Open Database", "before_relaxation": {"space_group": "R-3m", "cell": {"a": 5.382, "c": 18.156}, "sites": [["K", "6c", 0, 0, 0.2093], ["Ca", "3a", 0, 0, 0], ["C", "6c", 0, 0, 0.4117], ["O", "18h", 0.1378, 0.8622, 0.5875]]}}, "values": {"volume_Å3_per_atom": 14.67, "density_g_per_cm3": 2.45, "formation_energy_eV_per_atom": -2.06, "band_gap_eV": 4.51, "least_direct_gap_eV": 4.51, "magnetic_order": "none"}, "measured": ["Measured at an unlisted temperature: a = 5.382 Å and c = 18.156 Å (Effenberger and Langhof, Acta Crystallographica C, 1984; COD 9016684). The relaxed volume is 6.3% larger. In the measured cell, the relaxed fractional coordinates put every atom within 0.04 Å of its measured place."], "notes_on_the_results": {"notes": ["Relaxed K₂Ca(CO₃)₂: space group R-3m, 11 atoms in the primitive cell, 14.67 Å³ per atom, 2.45 g/cm³", "Neighbours: K has 9 O (6 at 2.88 and 3 at 3.10 Å). Ca has 6 O at 2.36 Å [CaO₆ octahedron, angles 86 to 94°]. C has 3 O at 1.30 Å. O has 1 C at 1.30 Å, 1 Ca at 2.36 Å and 3 K (2 at 2.88 and 1 at 3.10 Å). The shortest K–C distance is 3.27 Å, K–K 3.56 Å and K–Ca 3.90 Å.", "Formation energy: −2.060 eV per atom, from bcc K (space group Im-3m), fcc Ca (space group Fm-3m), graphite (space group P6_3/mmc) and O₂ molecules.", "Magnetism: no moments survive from a start with parallel spins.", "Band gap (BEEF-vdW): 4.51 eV, direct, at Γ."]}, "run_times": {"this_calculation": ["VASP, BEEF-vdW single point, 2 runs (11 atoms): 42 s (36 k-points, spin-polarised, light settings) and 69 s (196 k-points) on 16 vCPUs (AMD EPYC).", "The learned potential PET-OMat, finite-difference Hessian to precondition DFT's relaxation (11 atoms): 14 s on 4 vCPUs (AMD EPYC).", "VASP, BEEF-vdW relaxation (11 atoms, 36 k-points, 3 steps): 67 s on 16 vCPUs (AMD EPYC).", "VASP, BEEF-vdW single point with band energies (11 atoms, 108 k-points, bands at 53 k-points): 50 s on 16 vCPUs (Intel Xeon).", "Together these used 62 vCPU-minutes."]}}